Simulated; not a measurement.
{"formula": "Cu2CdGeTe2Se2", "space_group": "Fmm2", "property": "phonon spectrum", "method": {"name": "harmonic phonons by finite displacements in r²SCAN+rVV10", "program": "The DFT code for the forces and phonopy 4.13 for the dynamical matrices, with our own scripts for the force constants, their interpolation and the sums", "known_error": "In our tests on crystals that r²SCAN makes metals without moments, the entropy at 298 K was typically 2% from the measured one and at worst 13% too low (13 crystals), the highest optical frequency at Γ, without any longitudinal shift, typically 4% and at worst 14% (14), and the zone's boundary wasn't tested. Those tests had phonopy's usual interpolation, and not this one, which hasn't been tested against measurement. It's least sure for the softest sound waves, which it can make too stiff or too soft, and so for the displacements, above all in layers, chains or molecules."}, "notes": ["The force constants are from frozen waves at 5 distinct wavevectors, on a superlattice that is at least 11 Å across.", "The electrons are smeared by 0.15 eV, which weakens any anomaly that comes from the Fermi surface.", "The sums over the modes are given whether or not the crystal survives to each temperature, and leave out anharmonicity, thermal expansion and the electrons' part.", "The k-points can move a metal's low modes far: in our tests a denser mesh raised one by half in one metal, and made a large imaginary one real in another.", "An instability that the Fermi surface causes between the calculated wavevectors could be missed, as could a weak one to a uniform strain.", "The Debye temperature is that of a Debye spectrum with the same mean frequency, and can lie far from the usual one, which rests on the sound waves.", "Wavevectors q are in the reciprocal axes of the conventional cell.", "The values leave out spin–orbit coupling.", "The remaining notes are on the crystal's structure and ground state.", "r²SCAN+rVV10 puts Cu's and Ag's filled d levels too high, so such a compound's gap is typically 0.6 to 1.1 eV too narrow, and can close."], "caution": "Some of these results are doubtful; see the notes after them.", "values": {"has_imaginary_modes": false, "highest_frequency_cm-1": 253, "optical_frequencies_at_gamma_cm-1": [41, 41, 63, 66, 78, 82, 138, 140, 141, 150, 154, 166, 167, 172, 179, 180, 187, 187, 225, 230, 246], "frequencies_at_zone_boundary_cm-1": {"q = (1, 0, 0)": [34, 38, 41, 41, 47, 48, 63, 72, 116, 129, 129, 133, 152, 158, 166, 173, 175, 179, 181, 182, 190, 232, 234, 252], "q = (0, 1, 0)": [35, 36, 41, 44, 45, 53, 71, 74, 117, 124, 128, 142, 150, 164, 165, 170, 172, 178, 180, 182, 189, 229, 236, 250], "q = (0, 0, 1)": [36, 40, 45, 47, 52, 52, 65, 72, 94, 105, 143, 146, 160, 165, 166, 166, 170, 178, 180, 181, 187, 234, 237, 253], "q = (1/2, 1/2, 1/2)": [40, 43, 54, 56, 57, 68, 74, 77, 104, 104, 128, 136, 149, 156, 162, 164, 177, 178, 182, 190, 192, 232, 238, 243]}, "dispersion_cm-1": {"(ζ, 0, 0)": {"ζ = 0": [0, 0, 0, 41, 41, 63, 66, 78, 82, 138, 140, 141, 150, 154, 165, 167, 172, 179, 180, 187, 187, 225, 230, 246], "ζ = 1/4*": [17, 20, 39, 41, 47, 62, 67, 76, 82, 134, 136, 142, 153, 154, 163, 169, 171, 178, 183, 187, 188, 226, 233, 244], "ζ = 1/2*": [30, 39, 41, 48, 58, 68, 69, 70, 81, 129, 131, 142, 152, 153, 164, 169, 173, 177, 185, 186, 190, 229, 235, 244], "ζ = 3/4*": [39, 41, 43, 46, 48, 55, 60, 74, 102, 129, 131, 137, 153, 154, 167, 171, 175, 176, 184, 185, 190, 232, 233, 249], "ζ = 1": [34, 38, 41, 41, 47, 48, 63, 72, 116, 129, 129, 133, 152, 158, 166, 173, 175, 179, 181, 182, 190, 232, 234, 252]}, "(0, ζ, 0)": {"ζ = 0": [0, 0, 0, 41, 41, 63, 66, 78, 82, 138, 140, 141, 150, 154, 165, 167, 172, 179, 180, 187, 187, 225, 230, 246], "ζ = 1/4*": [17, 21, 37, 42, 47, 62, 68, 78, 81, 134, 136, 141, 152, 158, 163, 168, 171, 177, 179, 188, 189, 227, 231, 245], "ζ = 1/2*": [29, 39, 43, 46, 59, 68, 73, 75, 80, 129, 131, 140, 153, 161, 163, 168, 169, 176, 179, 190, 191, 229, 234, 245], "ζ = 3/4*": [35, 41, 44, 45, 53, 56, 64, 78, 102, 128, 133, 138, 152, 163, 165, 168, 170, 176, 178, 187, 190, 229, 236, 248], "ζ = 1": [35, 36, 41, 44, 45, 53, 71, 74, 117, 124, 128, 142, 150, 164, 165, 170, 172, 178, 180, 182, 189, 229, 236, 250]}, "(0, 0, ζ)": {"ζ = 0": [0, 0, 0, 41, 41, 63, 66, 78, 82, 138, 140, 141, 150, 154, 165, 167, 172, 179, 180, 187, 187, 225, 230, 246], "ζ = 1/4*": [15, 15, 26, 41, 42, 62, 65, 77, 81, 138, 139, 142, 151, 156, 164, 167, 172, 180, 180, 186, 187, 226, 231, 247], "ζ = 1/2*": [26, 29, 42, 43, 48, 58, 65, 73, 77, 130, 141, 144, 155, 159, 163, 167, 171, 180, 180, 184, 187, 229, 234, 249], "ζ = 3/4*": [34, 38, 44, 44, 53, 54, 68, 74, 79, 117, 143, 146, 158, 164, 164, 166, 171, 179, 181, 181, 187, 233, 236, 252], "ζ = 1": [36, 40, 45, 47, 52, 52, 65, 72, 94, 105, 143, 146, 160, 165, 166, 166, 170, 178, 180, 181, 187, 234, 237, 253]}}, "density_of_states": {"bin_width_cm-1": 20, "percent_of_modes": [0, 5, 16, 12, 2, 3, 10, 9, 18, 12, 0, 8, 4]}, "mean_frequency_cm-1": 132, "mean_frequency_by_element_cm-1": {"Cu": 123, "Cd": 95, "Ge": 183, "Te": 119, "Se": 150}, "debye_temperature_of_the_mean_frequency_K": 254, "widest_gap_cm-1": 33, "branch_groups": [{"branches": 21, "range_cm-1": [0, 192], "kinetic_energy_percent": {"Cu": 29, "Te": 27, "Se": 25, "Cd": 14}}, {"branches": 3, "range_cm-1": [225, 253], "kinetic_energy_percent": {"Ge": 64, "Se": 24, "Te": 12}}], "zero_point_energy_meV_per_atom": 24.6, "vibrational_free_energy_meV_per_atom": {"50 K": 23, "100 K": 17, "200 K": -8, "298 K": -45, "600 K": -202, "1000 K": -469}, "vibrational_entropy_J_per_K_mol_atoms": {"50 K": 6.9, "100 K": 16.8, "200 K": 31.2, "298 K": 40.6, "600 K": 57.6, "1000 K": 70.3}, "isochoric_heat_capacity_J_per_K_mol_atoms": {"50 K": 10.3, "100 K": 18.1, "200 K": 22.8, "298 K": 23.9, "600 K": 24.7, "1000 K": 24.8}, "isochoric_specific_heat_at_298_K_J_per_g_K": 0.264, "mean_on_site_force_constant_N_per_m": {"Cu": 67, "Cd": 78, "Ge": 168, "Te": 134, "Se": 121}, "rms_displacement_along_one_axis_at_298_K_Å": {"Cu": 0.138, "Cd": 0.137, "Ge": 0.101, "Te": 0.11, "Se": 0.109}, "rms_displacement_along_one_axis_at_0_K_Å": {"Cu": 0.054, "Cd": 0.047, "Ge": 0.042, "Te": 0.04, "Se": 0.044}, "rms_displacement_by_axis_at_298_K_Å": {"Cu": {"a": 0.135, "b": 0.138, "c": 0.142}, "Cd": {"a": 0.137, "b": 0.132, "c": 0.142}, "Ge": {"a": 0.105, "b": 0.101, "c": 0.097}, "Te": {"a": 0.116, "b": 0.107, "c": 0.108}, "Se": {"a": 0.107, "b": 0.111, "c": 0.11}}}, "structure": {"cell": {"a": 8.407, "b": 8.452, "c": 11.439}, "sites": [["Cu", "8b", 0.25, 0.25, 0], ["Cd", "4a", 0, 0, 0.2255], ["Ge", "4a", 0, 0, 0.732], ["Te", "8c", 0, 0.2381, 0.8752], ["Se", "8d", 0.2285, 0, 0.6016]], "relaxed_in": "r²SCAN+rVV10", "starting_structure": "a calculated one from the Open Quantum Materials Database"}, "ground_state": {"method": "r²SCAN+rVV10", "program": "dft", "energy_above_hull_meV_per_atom": 30, "magnetic_order": "none"}, "notes_on_the_results": {"notes": ["For the interpolation, each force constant is shared among its pair's periodic images, with weights that fall as the seventh power of their distance, and the shares are then adjusted to meet Born and Huang's conditions of rotational invariance and zero stress. That leaves the modes at the superlattice's own wavevectors as they were calculated.", "The zone's boundary is listed only where a wave doubles the cell. The softest mode there has 62% of its kinetic energy on Te and 38% on Cu, and moves the atoms mostly along a. Cu moves furthest.", "It's calculated as a metal, without LO–TO splitting, so if the real crystal has a gap, the top of each band of modes may be too low.", "The dispersion's lines are in the reciprocal axes of the conventional cell, and run from Γ up to the wave that doubles the primitive cell. A point with * is interpolated, which is least sure for the lowest branches, and can make a real mode imaginary, or an imaginary one real."]}, "run_times": {"this_property": ["r²SCAN+rVV10 single point, 63 runs: from 25 s (8 atoms, 576 k-points) to 2.6 min (16 atoms, 288 k-points) on 16 vCPUs, summing to 77 min.", "phonopy, phonon spectrum and thermal properties from given force constants (8 atoms): 2 s on 4 vCPUs (AMD EPYC).", "phonopy, phonon spectrum and thermal properties from given force constants (8 atoms): 1 s on 1 vCPU (Intel Xeon).", "phonopy, phonon density of states from given force constants (8 atoms): 1 s on 1 vCPU (Intel Xeon).", "phonopy, phonon dispersion from given force constants (8 atoms): 1 s on 1 vCPU (Intel Xeon).", "Together these used 21 vCPU-hours."]}}